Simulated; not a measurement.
{"formula": "SrAu2In", "space_group": "R-3m", "property": "plasma frequency and Fermi velocity", "method": {"name": "r²SCAN", "program": "The DFT code and BoltzTraP2 26.3.1", "known_error": "In our tests on 28 metals, its plasma frequencies missed the measured ones by 13% in the median and were mostly too high, most of all in the magnets Fe and FeSn, at 1.7 and 2.6 times the measured."}, "notes": ["BoltzTraP2 interpolated the bands from 550 irreducible k-points. The sums over the Fermi surface are at 300 K, without spin–orbit coupling. The plasma frequency is Drude's, unscreened. All electrons are taken to have one mean free path λ, which isn't calculated. Correlations that make electrons heavier are left out."], "values": {"plasma_frequency_eV": 6.44, "rms_fermi_velocity_1e5_m_per_s": 9.77, "resistivity_times_mean_free_path_1e-16_ohm_m2": 12.1, "lowest_plasma_frequency_eV": 4.2, "highest_plasma_frequency_eV": 7.31, "resistivity_times_mean_free_path_along_best_axis_1e-16_ohm_m2": 9.89, "resistivity_times_mean_free_path_along_worst_axis_1e-16_ohm_m2": 22.3}, "structure": {"cell": {"a": 4.756, "c": 15.533}, "sites": [["Sr", "3a", 0, 0, 0], ["Au", "6c", 0, 0, 0.2099], ["In", "3b", 0, 0, 0.5]], "relaxed_in": "r²SCAN", "starting_structure": "a calculated one from the Alexandria database"}, "ground_state": {"method": "r²SCAN", "program": "dft", "energy_above_hull_meV_per_atom": 65, "magnetic_order": "none"}, "notes_on_the_results": {"notes": ["The plasma frequency is 7.31 eV in the ab plane and 4.20 along c, with a root mean square of 6.44. On their own k-mesh, these sums have 0.42 states per eV and atom at the Fermi level.", "The resistivity times λ is 9.89 × 10⁻¹⁶ Ω m² in the ab plane and 22.3 along c, with a harmonic mean of 12.1."]}, "run_times": {"this_property": ["r²SCAN single point with band energies, 4 runs (4 atoms, 448 k-points): from 10 s (bands at 80 k-points) to 20 s (bands at 320 k-points) on 4 vCPUs (Intel Xeon), summing to 65 s.", "r²SCAN single point with band energies (4 atoms, 448 k-points, bands at 550 k-points): 10 s on 16 vCPUs (Intel Xeon).", "BoltzTraP2, band interpolation and Boltzmann transport, 3 runs (4 atoms, 3 bands): from 7 s (208 irreducible k-points) to 11 s (550 irreducible k-points) on 4 vCPUs (AMD EPYC), summing to 26 s.", "Together these used 8.7 vCPU-minutes."]}}